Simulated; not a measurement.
{"formula": "ZrSnO3", "space_group": "R-3", "property": "Seebeck coefficient against doping and temperature", "of": {"carriers": "holes"}, "method": {"name": "Boltzmann equation at a constant relaxation time, on HSE06's bands with spin–orbit coupling, as our own script fitted them to its levels and r²SCAN's", "program": "The DFT code and BoltzTraP2 26.3.1", "known_error": "In our only tests with gaps over 1 eV in r²SCAN, on three oxides and TiCoSb, whose gaps reach 2.2 eV, it fell short of all 14 measured coefficients, typically by a third."}, "notes": ["BoltzTraP2 interpolated the bands from 398 k-points that symmetry leaves distinct, and misses further points near the edges by about 1 meV.", "Each mass is that of one parabolic band with as many holes and the same conductivity or Seebeck coefficient.", "The values without an axis are for grains of all orientations side by side.", "While one sign of carrier conducts, the coefficient depends on how the relaxation time changes with energy, and not on its length. The second set of values has scattering in proportion to the density of states, which in doped crystals missed measurements by more, nearly always falling short, and sometimes had the wrong sign.", "The highest power factor is sought among the dopings of 10¹⁷ to 10²¹ per cm³ that give the coefficient the carriers' own sign, and leave the Fermi level within 0.5 eV of the gap.", "Doping only moves the Fermi level in the static crystal's bands, which is crude at 10²¹ per cm³. Phonon drag and polarons are left out, and whether the crystal can be so doped or so heated isn't calculated.", "The remaining notes are on the crystal's structure and ground state.", "The gap in r²SCAN+rVV10 is typically 20 to 30% too narrow, by our tests."], "caution": "Some of these results are doubtful; see the notes after them.", "values": {"net_doping_per_cm3": [1e+18, 1e+19, 1e+20, 1e+21], "seebeck_coefficient_microvolt_per_K": {"300 K": [417, 226, 76, null], "600 K": [509, 313, 136, null], "900 K": [564, 366, 181, 52]}, "seebeck_coefficient_with_scattering_by_density_of_states_microvolt_per_K": {"300 K": [366, 180, 46, null], "600 K": [456, 261, 92, null], "900 K": [507, 310, 128, -4]}, "seebeck_coefficient_by_axis_microvolt_per_K": {"a": {"300 K": [417, 226, 76, null], "600 K": [509, 313, 137, null], "900 K": [564, 368, 182, 60]}, "c": {"300 K": [417, 225, 75, null], "600 K": [508, 312, 135, null], "900 K": [560, 363, 177, 20]}}, "conductivity_over_relaxation_time_1e18_per_ohm_m_s": {"300 K": [0.05, 0.5, 4.7, null], "600 K": [0.048, 0.47, 4.5, null], "900 K": [0.045, 0.44, 4.2, 29]}, "conductivity_over_relaxation_time_by_axis_1e18_per_ohm_m_s": {"a": {"300 K": [0.057, 0.56, 5.3, null], "600 K": [0.054, 0.53, 5.1, null], "900 K": [0.051, 0.5, 4.8, 35]}, "c": {"300 K": [0.037, 0.37, 3.4, null], "600 K": [0.035, 0.35, 3.3, null], "900 K": [0.033, 0.32, 3.1, 18]}}, "fermi_level_below_the_valence_band_top_eV": {"300 K": [-0.06, 0.01, 0.13, null], "600 K": [-0.18, -0.05, 0.11, null], "900 K": [-0.32, -0.13, 0.08, 0.49]}, "conductivity_mass_in_electron_masses": {"300 K": [0.56, 0.57, 0.6, null], "600 K": [0.59, 0.6, 0.63, null], "900 K": [0.63, 0.63, 0.66, 0.96]}, "seebeck_mass_in_electron_masses": {"300 K": [0.55, 0.55, 0.57, null], "600 K": [0.56, 0.56, 0.58, null], "900 K": [0.57, 0.57, 0.58, 0.59]}, "highest_power_factor_over_relaxation_time_1e10_W_per_m_K2_s": {"300 K": 3.1, "600 K": 8.3, "900 K": 15}, "doping_at_that_power_factor_per_cm3": {"300 K": 3e+19, "600 K": 1e+20, "900 K": 2e+20}, "seebeck_coefficient_at_that_power_factor_microvolt_per_K": {"300 K": 136, "600 K": 136, "900 K": 144}, "gap_of_these_bands_eV": 2.92}, "structure": {"cell": {"a": 5.425, "c": 20.283}, "sites": [["Zr", "6c", 0, 0, 0.1677], ["Sn", "6c", 0, 0, 0.392], ["O", "18f", 0.0017, 0.3425, 0.5542]], "relaxed_in": "r²SCAN+rVV10", "starting_structure": "a calculated one from the Alexandria database"}, "ground_state": {"method": "r²SCAN+rVV10", "program": "dft", "energy_above_hull_meV_per_atom": 165, "magnetic_order": "none"}, "notes_on_the_results": {"notes": ["The bands are r²SCAN's, corrected by a fit to HSE06's own levels at 46 k-points. Near the edges the fit misses a point that is left out of it by about 1 meV, on average.", "The bands have a gap of 2.92 eV, against a gap of 2.39 eV in r²SCAN with spin–orbit coupling.", "Within 0.3 eV of their top, the valence bands have maxima at Γ (one valley).", "A null Seebeck coefficient at one doping is where the Fermi level would lie over 0.5 eV beyond the gap, which wasn't calculated."]}, "run_times": {"this_property": ["r²SCAN single point, 2 runs (10 atoms): 5 s (245 k-points) and 7 s (81 k-points) on 4 vCPUs (AMD EPYC).", "r²SCAN single point with band energies, 3 runs (10 atoms, 81 k-points): from 4 s (bands at 15 k-points) to 12 s (bands at 41 k-points) on 4 vCPUs, summing to 25 s.", "r²SCAN+SOC single point with band energies, 7 runs (10 atoms, 81 k-points): from 4 s (bands at 4 k-points) to 19 s (bands at 109 k-points) on 16 vCPUs (AMD EPYC), summing to 71 s.", "Gaussian-process model of a hybrid's correction to the bands, 3 runs: 1 to 2 s each on 4 vCPUs (AMD EPYC), summing to 4 s.", "HSE06+SOC single point with band energies, 2 runs (10 atoms, 25 k-points, light settings): 83 s (bands at 18 k-points) and 2.4 min (bands at 23 k-points) on 16 vCPUs (AMD EPYC).", "BoltzTraP2, band interpolation and Boltzmann transport (10 atoms, 5 bands, 398 irreducible k-points): 6 s on 4 vCPUs (AMD EPYC).", "BoltzTraP2, band interpolation and search for valleys (10 atoms, 5 bands, 398 irreducible k-points): 5 s on 4 vCPUs (AMD EPYC).", "Together these used 83 vCPU-minutes."]}}